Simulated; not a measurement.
{"formula": "CsTlO2", "space_group": "R-3m", "property": "refractive index and optical absorption", "method": {"name": "r²SCAN by independent particles, moved to HSE06's gap, without excitons, local fields, phonons or spin–orbit coupling", "program": "dft", "known_error": "In our tests on 54 crystals with direct gaps over 1.2 eV, it missed the refractive index measured below the gap by 3% on average, while Abbe numbers were about a quarter too high, and absorption near the edge was often only half the measured."}, "notes": ["If p, d or f levels of Tl form a band edge, spin–orbit coupling mixes them, which can brighten a weak or forbidden transition, though not one that parity forbids, and can shrink the spread between polarisations.", "The onsets share the error of HSE06's gap. In our tests on 150 semiconductors to which it gave 1 to 4 eV, HSE06 missed the measured gap by 0.3 eV on average, and was up to about 1 eV too narrow in ionic ones.", "The remaining notes are on the crystal's structure and ground state.", "The gap in r²SCAN is typically 20 to 30% too narrow, by our tests."], "structure": {"cell": {"a": 3.551, "c": 20.112}, "sites": [["Cs", "3a", 0, 0, 0], ["Tl", "3b", 0, 0, 0.5], ["O", "6c", 0, 0, 0.2237]], "relaxed_in": "r²SCAN", "starting_structure": "a calculated one from the Materials Cloud three-dimensional crystals database, as copied in the data set Massive Atomic Diversity"}, "values": {"refractive_index_at_long_wavelengths": 2.21, "electronic_permittivity": 4.9, "refractive_index_at_589_nm": 2.37, "refractive_index_at_589_nm_by_polarisation": {"across c": 2.4, "along c": 2.3}, "birefringence_at_long_wavelengths": 0.13, "birefringence_at_589_nm": 0.109, "abbe_number": null, "onset_of_direct_absorption_at_1_per_μm_eV": 2.4, "onset_above_band_gap_eV": 0.31, "onset_of_direct_absorption_at_10_per_μm_eV": 3.23, "direct_absorption_at_589_nm_per_μm": 0, "efficiency_of_an_ideal_solar_cell_0.5_μm_thick_by_direct_absorption_percent": 12.4}, "ground_state": {"method": "r²SCAN", "program": "dft", "energy_above_hull_meV_per_atom": 26, "magnetic_order": "none"}, "notes_on_the_results": {"notes": ["Every transition is moved up by 0.71 eV, which makes the least direct gap 2.28 eV, as in HSE06. The band gap in HSE06 is 2.09 eV, and without phonons nothing is absorbed between the two.", "The transition across r²SCAN's least direct gap, at Γ, is forbidden or nearly so: its Kane energy 2|p|²/m is under 0.01 eV. The first transition at that point whose mean Kane energy is 1 eV or more lies 0.11 eV higher.", "Some polarisation reaches 1 per μm at 2.34 eV, and at 2.57 eV all of them do, a spread of 0.22 eV. By axis, it is first reached at 2.57 eV across c and 2.34 eV along c.", "Up to 9 eV, the mean ε₂, smoothed, has peaks of 4.3 at 4.1 eV and 5.5 at 6.7 eV.", "The mean index rises by 0.1640 from 656 to 486 nm, for an Abbe number of 8.3, which doesn't count, since the crystal absorbs at or near those wavelengths.", "Sunlight (AM1.5G) offers 12.7 mA/cm² above the band gap of 2.09 eV, of which a film 500 nm thick on a mirror, with no reflection at its front, absorbs 7.6 by direct transitions. With only the radiative loss of a perfect absorber with that gap, a film's efficiency would be 12.4%.", "The remaining notes are on the crystal's structure and ground state.", "The crystal lies 26 meV per atom above another structure of this formula, one from OQMD in space group C2/c."]}, "run_times": {"this_property": ["HSE06 single point with band energies (4 atoms, 256 k-points, bands at 2 k-points): 11 s on 16 vCPUs (AMD EPYC).", "r²SCAN single point with independent-particle optics, 2 runs (4 atoms, 256 k-points): 7 s (1 k-point for the optics, 8 empty bands) and 33 s (16 empty bands) on 4 vCPUs (AMD EPYC).", "Together these used 5.6 vCPU-minutes."]}}